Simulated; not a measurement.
{"formula": "Pd4Ge", "space_group": "P-1", "property": "electric field gradients and quadrupole couplings", "method": {"name": "r²SCAN", "program": "dft", "known_error": "In our tests on 74 crystals, 83 quadrupole couplings of various elements lay typically 10% from the measured ones, and within 25% four times in five, though small ones can be far off."}, "notes": ["The gradients are for atoms at rest. Vzz is the tensor's principal value of largest size. A coupling is the size of eQVzz/h, for the isotope's tabulated quadrupole moment Q (Stone, IAEA, INDC(NDS)-0833, 2021). A site's number counts its element's sites in the structure's order."], "values": {"sites": {"Pd1": {"Vzz_1e21_V_per_m2": null}, "Pd2": {"Vzz_1e21_V_per_m2": null}, "Pd3": {"Vzz_1e21_V_per_m2": null}, "Pd4": {"Vzz_1e21_V_per_m2": null}, "Ge": {"Vzz_1e21_V_per_m2": 5.43, "asymmetry": 0.39, "Vzz_axis": "at 85° to its shortest bond (to Pd)", "isotope": "73Ge", "quadrupole_coupling_size_MHz": 25.7, "highest_NQR_line_MHz": 4.23}}}, "structure": {"cell": {"a": 5.266, "b": 5.292, "c": 6.557, "alpha": 66.78, "beta": 78.36, "gamma": 62.85}, "sites": [["Pd", "2i", 0.0045, 0.1822, 0.0999], ["Pd", "2i", 0.1677, 0.4194, 0.3252], ["Pd", "2i", 0.2926, 0.787, 0.4976], ["Pd", "2i", 0.4762, 0.3026, 0.9208], ["Ge", "2i", 0.2926, 0.101, 0.7213]], "relaxed_in": "r²SCAN", "starting_structure": "a calculated one from the Alexandria database"}, "ground_state": {"method": "r²SCAN", "program": "dft", "energy_above_hull_meV_per_atom": 26, "magnetic_order": "none"}, "notes_on_the_results": {"notes": ["In 10²¹ V/m², Vzz comes out as +3.61 (asymmetry 0.33) at Pd1, +4.19 (asymmetry 0.45) at Pd2, −3.81 (asymmetry 0.65) at Pd3 and +4.66 (asymmetry 0.39) at Pd4. That isn't given as a value, since it's what is left of large parts that cancel, on which our codes have disagreed.", "By Löwdin's projections, Ge's p orbital along the axis of Vzz holds 0.86 electrons, and the two across it 0.92 each on average. These counts move charge from anions to cations, so they compare only between sites with like neighbours, and to about 0.03 electron. So small an imbalance says little about the gradient."]}, "run_times": {"this_property": ["r²SCAN single point with electric field gradients, 2 runs (10 atoms): 60 s (1,296 k-points) and 1.9 min (2,816 k-points) on 16 vCPUs.", "r²SCAN single point (10 atoms, 630 k-points): 50 s on 16 vCPUs (AMD EPYC).", "Together these used 59 vCPU-minutes."]}}